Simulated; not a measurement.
{"formula": "AgCrTeF2", "space_group": "P4/mmm", "property": "magnetic moments under pressure", "method": {"name": "r²SCAN, from cells of slightly less and more volume with the shape and atoms relaxed, at 0 K", "program": "dft", "known_error": "In our tests of r²SCAN on three strongly magnetic metals, the net moment's fall with pressure was within 12% of the measured one in two of them, but three times too small in YFe₂, and in 29 crystals whose d ln m/d ln V was 1 or more, another meta-GGA found no magnetic order in half, and typically differed by a factor of two in the rest."}, "notes": ["The values leave out spin–orbit coupling.", "The remaining notes are on the crystal's structure and ground state.", "Without a U, r²SCAN can turn an insulating oxide or halide with moments into a metal.", "r²SCAN can give a metal moments that are too large, or that the real one lacks, and can choose the wrong order."], "structure": {"cell": {"a": 3.929, "c": 5.833}, "sites": [["Ag", "1a", 0, 0, 0], ["Cr", "1d", 0.5, 0.5, 0.5], ["Te", "1c", 0.5, 0.5, 0], ["F", "2e", 0, 0.5, 0.5]], "relaxed_in": "r²SCAN", "starting_structure": "a calculated one from the Alexandria database"}, "values": {"log_moment_slope_with_log_volume": 0.33, "hydrostatic_bulk_modulus_GPa": 61.6}, "ground_state": {"method": "r²SCAN", "program": "dft", "energy_above_hull_meV_per_atom": 113, "magnetic_order": "antiferromagnetic"}, "notes_on_the_results": {"notes": ["With 2% less and more volume (steps of 0.02 in ln V), and the shape and atoms relaxed, in the same magnetic order, the pressure changes by +1.30 and −1.17 GPa, which is a bulk modulus of 61.6 GPa. Each 1% of volume changes a by 0.17% and c by 0.66%.", "The integral of the spin density's size, which is 0.72 μB per atom, changes by −0.68% when squeezed and by +0.63% when stretched, so d ln m/d ln V is 0.33."]}, "run_times": {"this_property": ["r²SCAN relaxation in a fixed cell, 5 runs (20 atoms, 250 k-points, spin-polarised, 1 step): 32 to 37 s each on 16 vCPUs (Intel Xeon), summing to 2.9 min."]}}